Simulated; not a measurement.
{"formula": "LaAg3P2S8", "space_group": "C2/c", "property": "point defect", "of": {"defect": "As on S's site", "site": ["S", "8f", 0.1256, 0.0516, 0.0173]}, "method": {"name": "r²SCAN supercell at one k-point, searched from several starting structures in PBEsol, corrected for its size, and set against HSE06's band edges", "program": "VASP 6.6.1, with our DFT code for the band edges and the permittivity, and pydefect 0.10.1 for the correction", "known_error": "Twenty-four acceptors' levels were 0.26 eV from measured ones on average, and mostly too deep; formation energies were 0.5 eV off for Schottky and Frenkel pairs, nearly all in halides, and a like calculation of neutral oxygen vacancies was 0.8 eV off."}, "notes": ["The remaining notes are on the crystal's structure and ground state.", "r²SCAN puts Cu's and Ag's filled d levels too high, so such a compound's gap is typically 0.6 to 1.1 eV too narrow, and can close."], "caution": "Some of these results are doubtful; see the notes after them.", "structure": {"cell": {"a": 16.995, "b": 9.477, "c": 9.63, "beta": 123.26}, "sites": [["Ag", "4e", 0, 0.0688, 0.25], ["Ag", "8f", 0.1488, 0.1105, 0.7663], ["La", "4e", 0, 0.4631, 0.25], ["P", "8f", 0.1003, 0.2504, 0.0679], ["S", "8f", 0.0402, 0.3131, 0.5756], ["S", "8f", 0.1256, 0.0516, 0.0173], ["S", "8f", 0.1391, 0.2494, 0.3094], ["S", "8f", 0.172, 0.3988, 0.0269]], "relaxed_in": "r²SCAN", "starting_structure": "a guess, made by putting other elements into another crystal's structure, and relaxing or resizing it with learned potentials"}, "values": {"host_band_gap_eV": 3.04, "stable_charges": null, "transition_levels": [{"charges": "+1/0", "above_valence_band_eV": null, "below_conduction_band_eV": null}, {"charges": "0/-1", "above_valence_band_eV": 1.4, "below_conduction_band_eV": 1.64}], "formation_energy_with_fermi_level_at_valence_band_top_eV": {"+1": null, "0": 1.02, "-1": 2.41}, "formation_energy_with_fermi_level_in_mid_gap_eV": 0.89, "growth_for_these_energies": {"favours_the_defect": "most", "chemical_potentials_from_elements_at_0_K_eV": {"As": 0.0, "S": -0.51}, "in_equilibrium_with": ["the phases into which the crystal would decompose, in its place", "elemental Ag", "elemental As", "solid Ag₃PS₄ from the Materials Project", "solid Ag₃P₁₁ from the Materials Project"]}, "unpaired_electrons": {"+1": 0, "0": 1, "-1": 0}, "capture_of_a_carrier": {"charge_before": 0, "captures": "electron", "zero_phonon_line_eV": 1.64, "relaxation_energy_eV": 0.31, "mean_phonon_energy_meV": 38, "huang_rhys_factor": null, "classical_barrier_to_nonradiative_capture_eV": null, "emission_peak_if_radiative_eV": 1.34, "emission_width_at_300_K_eV": 0.32}}, "ground_state": {"method": "r²SCAN", "program": "our DFT code", "energy_above_hull_meV_per_atom": 12, "magnetic_order": "none"}, "notes_on_the_results": {"notes": ["Charges from +1 to −1 were calculated, in a supercell of 56 atoms whose images lie 9.5 Å apart. There, at one mean-value k-point, away from Γ, VASP relaxed eleven defect structures with PBEsol, and then, with r²SCAN, the best at each charge that the defect held. A relaxation stops, often at its first step in the second functional, once it is predicted to gain under 4 meV more in the first or 8 meV in the second, and that gain is counted. One that runs out of steps may have up to 50 meV left. The size correction (after Kumagai and Oba) uses a static permittivity of 7.1 to 12.4 by axis. Of three sites it is on the one that is lowest at a charge of −1, by 0.27 and 0.32 eV in PBEsol. Its other charges were started only there, and on another site its levels may differ. Of the four sites that S has, only three were calculated.", "Aligned by the mean electrostatic potential, HSE06's valence-band top lies 0.47 eV below r²SCAN's, and its conduction-band bottom 0.27 eV above r²SCAN's, whose gap is 2.30 eV with the supercell's settings. Unless it is said below, a deep level stays put while those edges move, so its depth changes by that edge's shift.", "At a charge of −1, it has 1 P at 2.23 Å and 3 Ag at 2.54 to 2.63 Å, where S had 1 P at 2.05 Å and 3 Ag at 2.54 to 2.71 Å, and lies 0.3 Å off the site. At a charge of 0, with one unpaired electron and 44% of the atoms' spin on one As, it has 1 P at 2.28 Å and 3 Ag at 2.51 to 2.65 Å, where S had 1 P at 2.05 Å and 3 Ag at 2.54 to 2.71 Å. At a charge of +1, it has 1 P at 2.29 Å and 3 Ag at 2.50 to 2.67 Å, where S had 1 P at 2.05 Å and 3 Ag at 2.54 to 2.71 Å, and lies 0.4 Å off the site.", "These energies put the crystal 12 meV per atom above its competing phases of other formulas, which is within the functional's error, so it is taken as level with them, which narrows the chemical potentials' range or fixes them.", "At a charge of 0 the defect can capture an electron from the conduction-band bottom, which frees 1.64 eV. The atoms then move, by 4.2 amu^½ Å in mass-weighted distance, and give 0.31 eV to phonons, so the emission peaks at 1.34 eV. Of that relaxation, 0.14 eV is the correction for the cell's size, mostly for the ions' polarisation beyond it. The motion and its forces are only those within the cell. By the forces that set off that motion, the phonons' mean energy is 38 meV. That makes the band 0.25 eV wide at half its height in the cold, and 0.32 eV at 300 K. The classical barrier to capture and the Huang–Rhys factor are too sensitive to the small forces that were left on the initial structure to be given. Any error in HSE06's gap passes into these energies. Stiff modes rule the phonons' mean energy, and far softer ones the atoms' motion, so a Huang–Rhys factor made from that energy couldn't be trusted. The electron is taken from its band's edge, though by this method it first traps itself in this crystal, by 0.33 eV, which would lower the zero-phonon line by as much. In our tests in GaN, this method's emission peaks were 0.15 to 0.9 eV too low.", "Much of the conduction-band bottom lies on La, whose 4f levels r²SCAN misplaces, so the defect's levels are less sure than usual.", "This method gives each carrier all of its band edge's move from r²SCAN to HSE06, or none of it, though a carrier may really take a part. Carriers that several atoms near the defect share are given none, which may leave the calculated state too low at a charge of +1 and 0. So the energy at a charge of +1 turns on that, and isn't settled. That leaves the list of stable charges and the level (+1/0) unsettled.", "These numbers aren't settled, and are only for information. The charges that came out stable are +1, 0 and −1. With the Fermi level at the valence-band top, the formation energy came out at 0.46 eV at a charge of +1. Counted from the valence-band top, the runs put the level (+1/0) at 0.55 eV.", "With the Fermi level less than 0.63 eV below the conduction-band bottom its energy is below zero, so it would form until it had pushed the Fermi level back.", "Only the nearest neighbours are listed, so longer bonds may be left out. HSE06 often makes so wide a gap too narrow, by a few tenths of an eV or, in the widest, by over 2 eV, so levels may lie further from one edge or both than is given, and one just inside the true gap may be missed. The edges' error also passes into the formation energies of charged states, and of those with a shallow or localised carrier."]}, "run_times": {"this_property": ["Our DFT code, r²SCAN single point (28 atoms, 16 k-points): 10 s on 4 vCPUs (AMD EPYC).", "Our DFT code, HSE06 single point with band energies (28 atoms, 16 k-points, bands at 4 k-points): 3.6 min on 32 vCPUs (Intel Xeon).", "Our DFT code, r²SCAN single point with band energies (28 atoms, 3×3×3 k-mesh, bands at 4 k-points): 15 s on 16 vCPUs (Intel Xeon).", "Our DFT code, r²SCAN DFPT Γ-point phonons, permittivity and Born charges with their ground state (28 atoms, 3×3×3 k-mesh, further k-points of its own for the field's response): 4.0 min on 16 vCPUs (Intel Xeon).", "pydefect, finite-size charge corrections, 18 runs: 2 to 3 s each on 4 vCPUs (AMD EPYC), summing to 43 s.", "Its runs, timed or not, include those on the perfect crystal, and any on an element, but not those behind its hull of competing phases."]}}